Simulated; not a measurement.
{"formula": "BaSm2ZnO5", "space_group": "Pnma", "property": "the electronic and static permittivities, Born charges and optical vibrations at Γ", "method": {"name": "the dielectric response, starting from the crystal as relaxed in revPBE+D3", "program": "our DFT code", "run_in": "revPBE+D3", "as_run": ["Our DFT code calculated the response to a field and the vibrations at Γ by perturbation theory in revPBE+D3, for the relaxed crystal."], "by_quantity": ["birefringence: revPBE+D3, of the electrons alone, at long wavelengths; in size", "refractive index: revPBE+D3, of the electrons alone, at long wavelengths"], "in_general": "Perturbation theory gives the electronic permittivity and, except in most magnets, the Born charges. Where it can't take the ground state's functional, another stands in. Harmonic vibrations give the ions' part. Against measurements, r²SCAN's electronic permittivity was typically 5% off (HSE06's 2%), at worst 31% high or 66% low, and the top frequency 3%. Across 120 crystals, r²SCAN's static permittivity was typically 4% off below 20, and 21% above. Our DFT code gives the electrons' response and force constants. A repeat uses VASP. Our own scripts take slopes where runs give only forces or Berry phases, impose symmetry and sum rules, find the modes, and apply Gonze and Lee's formulas.", "caveats": ["Our PAW files hold the 4f electrons of Sm in the core, as those of a trivalent ion, so its 4f moments and levels are left out unless a method treats that shell by name."]}, "notes": ["Our DFT code calculated the response to a field and the vibrations at Γ by perturbation theory in revPBE+D3, for the relaxed crystal."], "values": {"electronic_permittivity": 4.64, "static_permittivity": 24.0, "refractive_index": 2.155, "birefringence": 0.035, "lowest_optical_vibration_at_Γ_in_cm⁻¹": 44, "highest_vibration_at_Γ_without_the_longitudinal_shift_in_cm⁻¹": 576, "highest_vibration_at_Γ_with_the_longitudinal_shift_in_cm⁻¹": 578}, "structure": {"cell": {"a": 12.566, "b": 5.816, "c": 7.215}, "sites": [["Ba", "4c", 0.0983, 0.25, 0.0783], ["Sm", "4c", 0.2072, 0.25, 0.6192], ["Sm", "4c", 0.4252, 0.25, 0.8993], ["Zn", "4c", 0.3493, 0.25, 0.3085], ["O", "4c", 0.4024, 0.25, 0.5684], ["O", "8d", 0.0647, 0.5056, 0.669], ["O", "8d", 0.2239, 0.0041, 0.3538]], "relaxed_in": "revPBE+D3", "starting_structure": "a measured one from the Crystallography Open Database"}, "notes_on_the_results": {"notes": ["Electronic permittivity ε∞, with the ions held: 4.71 along a, 4.65 along b and 4.56 along c, with a mean of 4.64. Well below the gap and above the vibrations, the mean gives a refractive index of 2.155, and the birefringence is 0.035.", "Born charges in e, as means over directions, with their range over an element's sites: Ba +2.83, Sm +3.83 to +3.94, Zn +2.11, O −2.59 to −2.50.", "Static permittivity, with the ions free and the cell held: 21.8 along a, 29.5 along b and 20.8 along c, with a mean of 24.0. Of the 19.4 that the ions add to the mean, 2.52 comes from the vibration at 60 cm⁻¹ (kinetic energy 81% O and 14% Ba), 2.28 from that at 285 cm⁻¹ (81% O) and 2.13 from that at 194 cm⁻¹ (88% O). The polar vibrations' mean frequency, weighted by what each adds and taken over inverse squares, is 110 cm⁻¹.", "Optical vibrations at Γ, without the longitudinal shift, run from 44 to 576 cm⁻¹, and number 105. The lowest one's kinetic energy is 40% Sm, 29% O and 27% Ba, and the highest one's 99% O. With the field that a long polar wave brings, the highest frequency in any direction is 578 cm⁻¹."]}, "run_times": {"this_calculation": ["Our DFT code, revPBE+D3 DFPT Γ-point phonons, permittivity and Born charges with their ground state (36 atoms, 16 k-points, 72-point k-mesh for the field's response in a reduced basis): 15 min on 16 vCPUs (AMD EPYC)."]}}